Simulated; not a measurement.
{"step": "CCHCHCHCCHCHC* → CHCHCHC* + CCHCHC*", "covered_by": "N*, 4 in the cell, or 4.0 a nm²", "face": "Rh(111)", "about": "Part of a network of reactions for the thermal atomic layer deposition of Rh on itself. The slab was cut from the crystal at rev-vdW-DF2's lattice (a = 3.811 Å), and is 6.6 Å thick, with its lowest 50% of atoms held. In rev-vdW-DF2's tests of this slab with Cl, CO and an adatom, a finer k-mesh than the energies' moved an energy of adsorption by up to 0.01 eV (0.6%), a wider cell (where the site was the same) by 0.04 eV (2.1%), and more held layers by 0.06 eV (3.0%), where the percentages are of those energies' mean size. The clean slab has no moment in rev-vdW-DF2, but r²SCAN+rVV10 has a magnetic state that is 3 meV an atom lower, which isn't used.", "method": "Plane-wave PAW DFT in our DFT code. rev-vdW-DF2 made the structures and vibrations, from starts that learned potentials proposed, and r²SCAN+rVV10, optB88-vdW and RPBE are single points on those structures. optB88-vdW is close kin to rev-vdW-DF2, so their agreement shows little. RPBE has no dispersion, so it binds large fragments too weakly, to the slab and to each other. A star marks what is adsorbed. Energies are electronic, with no zero-point energy unless they say so. PET-MAD ran with D3 dispersion. The slab is Rh64, with its lowest 32 atoms held, in a cell of 1.01 nm² by 22.5 Å, with a dipole correction. Its k-mesh is 2×2 shifted for structures and 3×3 shifted for energies, which are extrapolated from a Gaussian smearing of 0.2 eV. Each energy had a search for lower electronic states. rev-vdW-DF2's also tested for a magnet, and the other methods have spin only where it found one. In a bond or a structure the slab's atoms are marked (s) and the layer's (l), and z is from the slab's highest atom under the layer alone. Atoms count as bonded within 1.22 times the sum of their covalent radii plus 0.1 Å, and hollows of different stacking aren't told apart. Wavenumbers are with the slab held still, so by the reduced mass the stretch of a bond to one of its atoms is too low, by up to about half where that atom is much the lighter. The layer is held still too, so the stretch of a heavy atom's bond to one of its light atoms can be several times too low. The layer's copies are spectators, and whatever the equation names is added to them. Every structure has that same count, which stay whole on the slab but are arranged anew, and its energy is taken against the layer alone, as its own search arranged it, which needn't be the lowest way. What is added can squeeze the spectators into the rest of a small cell, which can cost more than on a wide face at this coverage. Only a metal atom that is added, bare or in a complex, may bond to spectators, and not if one of its ligands is their like. Any other bond to one counts as another species, and so as another step. Whether such a layer would form, or last at a process's temperature, isn't tested here. Each reactant and product is at its lowest found, in a cell of its own with the whole layer.", "the_layer_alone_in_rev-vdW-DF2": {"copies_by_their_bonds": {"N to 3 Rh": 4}}, "search": "The learned potential PET-MAD began 18 scans and 40 guesses with the bonds half made, tried tops in 64 further arrangements of the spectators, and refined the lowest. DFT tried 3 of its lowest paths, and a lower one may exist. Moves between sites, of the spectators too, are taken to be faster than the step.", "known_errors": ["Against 15 barriers of small molecules on Ru, Rh, Ir and NiAl, derived from measurements (three are those of functionals that match molecular beams, one of them RPBE), the mean absolute error was 0.41 eV (46% of the mean size) in rev-vdW-DF2, 0.50 (55%) in r²SCAN+rVV10, 0.35 (39%) in optB88-vdW and 0.16 (18%) in RPBE. On average rev-vdW-DF2 put the 7 from the gas 0.56 eV (77%) too low, the 5 splittings on the surface 0.29 eV (31%) too low and the 3 recombinations 0.28 eV (22%) too high. In rev-vdW-DF2, 29 differences between them of over 0.2 eV (0.87 on average) were 58% off, and 86% had the right sign. So rev-vdW-DF2 missed our pass mark (0.2 eV and 25%, with differences under 50% off and 85% right in sign). RPBE met it. Trends between faces are barely tested. No measured case had a halogen, a precursor or a large ligand, or was on Mo or a silicide.", "That check is of clean faces. Among spectators only two values were checked, water's binding among O on Ru and CO's barrier to burning among O on Rh (with 0.44 of a layer, against the measured 0.5), and the mean absolute error was 0.18 eV (20% of the mean size) in rev-vdW-DF2, 0.33 (37%) in r²SCAN+rVV10, 0.18 (21%) in optB88-vdW and 0.27 (30%) in RPBE. These are too few for a pass.", "A lower arrangement may exist. A fragment that is no step's reactant has seldom had such a start.", "Of 161 random states and tops on covered faces, a search twice as long from another seed found one lower by over 0.1 eV for 29 (18%), by 1.12 eV at most, and only a higher one for 25. It found one for 1 of the 2 that had none.", "In 14 random cases with no spin in the narrower cells, VASP's r²SCAN+rVV10 gave the saddles' heights over their two ends within 0.008 eV of this program's on average (1.0% of their mean size), and 0.04 eV at worst."], "outcome": "The top is a saddle that was converged on DFT's forces, with a negative curvature along its mode. DFT relaxations from its two sides gave the structures before and after it. Those could stop at 0.05 eV/Å, so either may be a shelf and no true minimum.", "top_above_the_reactants_eV": {"covered": {"rev-vdW-DF2": 1.42, "r²SCAN+rVV10": 1.49, "optB88-vdW": 1.38, "RPBE": 1.33, "range": "0.16 eV, 11% of their mean size (0.11 eV without RPBE)"}, "clean": {"rev-vdW-DF2": 1.37, "r²SCAN+rVV10": 1.45, "optB88-vdW": 1.34, "RPBE": 1.23}}, "top_above_the_products_eV": {"covered": {"rev-vdW-DF2": 0.9, "r²SCAN+rVV10": 0.95, "optB88-vdW": 0.86, "RPBE": 1.03, "range": "0.17 eV, 18% of their mean size (0.09 eV without RPBE)"}, "clean": {"rev-vdW-DF2": 1.11, "r²SCAN+rVV10": 1.25, "optB88-vdW": 0.99, "RPBE": 0.99}}, "reaction_energy_eV": {"covered": {"rev-vdW-DF2": 0.51, "r²SCAN+rVV10": 0.55, "optB88-vdW": 0.52, "RPBE": 0.3, "range": "0.25 eV, 53% of their mean size (0.04 eV without RPBE)", "signs": "agree"}, "clean": {"rev-vdW-DF2": 0.26, "r²SCAN+rVV10": 0.2, "optB88-vdW": 0.35, "RPBE": 0.24}}, "rise_of_the_top_from_the_clean_face_eV": {"rev-vdW-DF2": 1.05, "r²SCAN+rVV10": 1.13, "optB88-vdW": 1.0, "RPBE": 1.11, "range": "0.13 eV, 12% of their mean size (0.13 eV without RPBE)", "signs": "agree"}, "rates": {"about": "By transition-state theory, at kT/h over the highest in free energy of the top and the two sides, with no tunnelling, diffusion or count of equivalent paths. Where two fragments meet, a constant is per site, and is to be multiplied by both coverages. The adsorbate's atoms vibrate harmonically on a rigid slab, with imaginary modes and those under 50 cm⁻¹ raised to that, which understates the entropy of what is loosely bound. They leave out the layer's own vibrations and the entropy of its arrangements.", "°C": [200, 300, 400], "forward": {"rev-vdW-DF2_zero_point_change_to_the_top_eV": -0.09, "rev-vdW-DF2_prefactor_over_the_top_at_300_°C_per_s": "1.5e+13", "log10_rate_constant_per_s": {"rev-vdW-DF2": [-1.0, 1.6, 3.4], "r²SCAN+rVV10": [-1.8, 0.9, 2.8], "optB88-vdW": [-0.6, 1.9, 3.6], "RPBE": [-0.1, 2.3, 4.0], "range": [1.7, 1.4, 1.2], "range_without_RPBE": [1.2, 1.0, 0.8]}}, "backward": {"rev-vdW-DF2_zero_point_change_to_the_top_eV": 0.03, "rev-vdW-DF2_prefactor_over_the_top_at_300_°C_per_s": "4.9e+12", "log10_rate_constant_per_s": {"rev-vdW-DF2": [2.7, 4.5, 5.7], "r²SCAN+rVV10": [2.3, 4.1, 5.4], "optB88-vdW": [3.1, 4.8, 6.0], "RPBE": [1.4, 3.4, 4.8], "range": [1.7, 1.4, 1.2], "range_without_RPBE": [0.8, 0.7, 0.6]}}}, "in_rev-vdW-DF2": {"apart": {"CCHCHCHCCHCHC*": "C to 3 Rh (×2); C to 1 Rh (×5); C to 2 Rh", "CHCHCHC*": "C to 3 Rh (×2); C to 1 Rh (×2)", "CCHCHC*": "C to 3 Rh (×2)"}, "along_the_path": {"before": {"eV_against_the_top_on_the_structures_mesh": -1.34, "parting_C6–C7_Å": 1.45, "bonded": "C to 3 Rh (×3); C to 1 Rh (×4)"}, "top": {"eV_against_the_top_on_the_structures_mesh": 0.0, "parting_C6–C7_Å": 2.16, "bonded": "C to 3 Rh (×3); C to 1 Rh (×4)"}, "after": {"eV_against_the_top_on_the_structures_mesh": -0.34, "parting_C6–C7_Å": 2.81, "bonded": "C to 3 Rh (×3); C to 2 Rh; C to 1 Rh"}}, "at_the_top": {"bonds_to_the_slab_Å": {"C1–Rh(s)": [1.97, 1.98, 2.02], "C2–Rh(s)": [2.38], "C4–Rh(s)": [2.34], "C6–Rh(s)": [1.98, 2.0, 2.01], "C7–Rh(s)": [2.04], "C11–Rh(s)": [2.33], "C13–Rh(s)": [1.95, 1.99, 2.0]}, "own_bonds_Å": {"C1–C2": 1.42, "C2–C4": 1.45, "C4–C6": 1.43, "C7–C9": 1.37, "C9–C11": 1.44, "C11–C13": 1.42}, "bader_charge_e": -0.79, "bader_charges_e": {"C1": -0.32, "C2": -0.03, "C4": -0.03, "C6": -0.29, "C7": -0.13, "C9": 0.01, "C11": -0.04, "C13": -0.3}, "work_function_eV": {"the_layer_alone": 5.8, "with_it": 4.7}, "wavenumbers_cm-1": "179i 150 179 195 262 308 358 365 389 433 445 503 508 539 566 585 679 726 749 757 817 844 891 964 996 1114 1122 1172 1189 1254 1269 1349 1357 1466 3013 3030 3048 3067 3081", "to_the_nearest_spectators_Å": ["C1–N(l) 3.30", "C9–N(l) 3.47", "H12–N(l) 3.59"], "structure_Å": "C1 0.00 0.00 1.27; C2 -1.10 0.05 2.16; H3 -1.34 -0.74 2.88; C4 -1.81 1.32 2.16; H5 -2.60 1.55 2.88; C6 -1.25 2.28 1.27; C7 -0.82 4.19 2.17; H8 -1.66 4.58 2.76; C9 0.41 4.06 2.77; H10 0.52 4.49 3.78; C11 1.59 3.47 2.20; H12 2.54 3.67 2.72; C13 1.62 2.46 1.21; Rh(s) 1.45 -0.80 0.22; Rh(s) 0.22 1.61 0.07; Rh(s) -1.25 -0.78 -0.06; Rh(s) -2.57 1.55 -0.05; Rh(s) -1.20 3.94 0.19; Rh(s) 1.56 3.98 -0.07; Rh(s) 2.89 1.65 -0.02; N(l) 2.84 -1.68 1.25; N(l) 1.53 6.88 1.09; N(l) 5.55 4.70 1.06"}}, "run_times": ["a search for a fragment's layers with the learned potential PET-MAD (84 atoms): 974 s on 16 vCPUs (AMD EPYC).", "anneals by molecular dynamics, and relaxations with a learned potential, and not DFT (68 atoms): 95 s on one shared H100.", "relaxations with a learned potential, and not DFT (68 atoms): 1 s on one shared H100.", "rev-vdW-DF2 relaxation of a slab in our DFT code, 5 runs (68 atoms): 28 to 169 s each on 16 vCPUs (AMD EPYC, Intel Xeon).", "rev-vdW-DF2 single point on a slab in our DFT code, with a search for lower electronic states, 3 runs (68 to 81 atoms): 59 to 626 s each on 16 vCPUs (AMD EPYC, Intel Xeon).", "a search for a fragment's poses with the learned potential PET-MAD (77 atoms): 469 s on 16 vCPUs (AMD EPYC).", "a search for a step's saddles with the learned potential PET-MAD, 2 runs (77 to 81 atoms): 455 to 880 s each on 16 vCPUs (AMD EPYC, Intel Xeon).", "a search for a fragment's poses among spectators with the learned potential PET-MAD (81 atoms): 437 s on 16 vCPUs (Intel Xeon).", "rev-vdW-DF2 search for a saddle and its ends in our DFT code, with the learned potential PET-MAD choosing the steps (81 atoms): 1,085 s on 16 vCPUs (Intel Xeon).", "r²SCAN+rVV10 single point on a slab in our DFT code, with a search for lower electronic states, 2 runs (68 to 81 atoms): 112 to 128 s each on 16 vCPUs (AMD EPYC).", "optB88-vdW single point on a slab in our DFT code, with a search for lower electronic states, 2 runs (68 to 81 atoms): 33 to 245 s each on 16 vCPUs (AMD EPYC, Intel Xeon).", "RPBE single point on a slab in our DFT code, with a search for lower electronic states, 2 runs (68 to 81 atoms): 34 to 62 s each on 16 vCPUs (AMD EPYC).", "rev-vdW-DF2 force constants of an adsorbate by finite differences in our DFT code, 3 runs (81 atoms): 460 to 1,046 s each on 16 vCPUs (AMD EPYC, Intel Xeon)."]}